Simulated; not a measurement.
{"formula": "Ba5Au2Ga", "space_group": "I4/mcm", "property": "Bader charges", "method": {"name": "r²SCAN, with Bader's analysis of the density", "program": "our DFT code", "known_error": "In our tests on over 100 crystals, our DFT code's and VASP's mean charges of an element differed by 0.01 e in the median, and by about 0.3 e at most, in perchlorates, where our DFT code's match a calculation with all the electrons."}, "notes": ["A Bader charge is not an oxidation state: in a salt it's usually smaller, and in an alloy it also counts how the atoms share the space.", "Our own script averages the atoms' charges, and gives any maximum of the density on a bond between two like atoms of a non-metal or metalloid to those atoms.", "Electrons between the atoms, as in an electride, count as an atom's unless the density has a maximum there.", "The values leave out spin–orbit coupling."], "caution": "The crystal's structure or ground state is in some doubt; see the notes after the results.", "values": {"mean_charges_e": {"Ba": 0.98, "Au": -1.43, "Ga": -2.0}, "mean_basin_volumes_Å3": {"Ba": 34.9, "Au": 39.7, "Ga": 54.9}, "electrons_outside_the_atoms_per_formula_unit": 0.05}, "structure": {"cell": {"a": 8.852, "c": 15.834}, "sites": [["Ba", "4c", 0, 0, 0], ["Ba", "16l", 0.1718, 0.6718, 0.1423], ["Au", "8h", 0.3802, 0.8802, 0], ["Ga", "4a", 0, 0, 0.25]], "relaxed_in": "r²SCAN", "starting_structure": "a calculated one from the Alexandria database"}, "ground_state": {"method": "r²SCAN", "program": "our DFT code", "energy_above_hull_meV_per_atom": 29, "magnetic_order": "ferromagnetic", "kind_of_order_is_decided_in_this_method": false}, "notes_on_the_results": {"notes": ["The density has maxima away from the nuclei, whose 0.05 electrons per formula unit belong to no atom.", "The remaining notes are on the crystal's structure and ground state.", "The magnetic order is undecided, since no order with opposed spins was tried. DFT often gives a metal weak moments that the real one lacks, so this one's may not be real."]}, "run_times": {"this_property": ["Our DFT code, r²SCAN single point with Bader charges (16 atoms, 144 k-points, spin-polarised): 76 s on 16 vCPUs (AMD EPYC)."]}}